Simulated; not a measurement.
{"formula": "Ba2CaZn2", "space_group": "P4/mbm", "property": "relaxed structure and formation energy", "method": {"name": "r²SCAN", "program": "dft", "known_error": "On alloys and other crystals with few anions or none in our tests, it missed measured formation enthalpies by 0.05 eV per atom and volumes by 1.5% on average. Its competing phases and elements may have used any of our builds. Put on one zero, their energies agreed within 0.13 meV per atom in nine of ten, but about one magnetic run in fifty ended in another state."}, "notes": ["A learned potential took the relaxation's first steps, and DFT finished it. No distortion of lower symmetry was looked for, except any that an order of spins or orbitals brings, so the crystal may be unstable against one.", "The states at the Fermi level are averaged over about 0.1 eV.", "Our list of phases has no other structure of this formula, so none was compared."], "structure": {"cell": {"a": 9.17, "c": 4.385}, "sites": [["Ba", "4g", 0.1547, 0.6547, 0], ["Ca", "2b", 0, 0, 0.5], ["Zn", "4h", 0.3623, 0.8623, 0.5]], "relaxed_in": "r²SCAN", "before_relaxation": {"source": "a calculated one from the Alexandria database", "space_group": "P4/mbm", "cell": {"a": 9.148, "c": 4.461}, "sites": [["Ba", "4g", 0.1556, 0.6556, 0], ["Ca", "2b", 0, 0, 0.5], ["Zn", "4h", 0.3623, 0.8623, 0.5]]}}, "values": {"formation_energy_eV_per_atom": null, "energy_above_hull_meV_per_atom": null, "cohesive_energy_eV_per_atom": 1.92, "band_gap_eV": 0.0, "states_at_fermi_level_per_eV_per_atom": 0.73, "unenhanced_sommerfeld_coefficient_mJ_per_K2_per_mol_of_atoms": 1.72, "density_g_per_cm3": 4.01, "volume_Å3_per_atom": 36.88, "magnetic_order": "antiferromagnetic", "kind_of_order_is_decided_in_this_method": true, "net_moment_μB_per_formula_unit": 0.0, "dimensions_of_bonding": 3, "is_polar": false, "nearest_neighbours_Å": {"Ba–Zn": 3.47, "Ca–Zn": 3.55}, "neighbours": {"Ba": "6 Zn at 3.47 Å, 1 Ba at 4.01 Å and 4 Ca at 4.10 Å", "Ca": "4 Zn at 3.55 Å, 8 Ba at 4.10 Å and 2 Ca at 4.39 Å", "Zn": "6 Ba at 3.47 Å, 2 Ca at 3.55 Å and 1 Zn at 3.57 Å"}, "lowest_mixture_of_other_formulas": [{"formula": "CaZn2", "space_group": "Imma", "share_of_atoms": 0.6, "formation_energy_eV_per_atom": -0.318, "structure_is_from": "the Materials Project"}, {"formula": "Ba", "share_of_atoms": 0.4}], "energy_above_that_mixture_meV_per_atom": null}, "notes_on_the_results": {"notes": ["The hull is built from a list of measured and predicted phases of these elements, in the same method. Most of those were relaxed by a learned potential and then loosely by DFT, which in a few left the potential's cell as it was. Unlike the crystal, the competing phases and elements weren't searched for opposed orders of spins that no one atom holds, which could lower some of them.", "The formation energy is relative to bcc Ba, fcc Ca and hcp Zn. The magnetic state that is counted for Ba may not be the lowest in this method, and a lower one would raise the formation energy.", "Each spin is spread over several atoms or lies between them. The spin density's absolute value adds up to 0.96 μB per formula unit, and the moments within atomic spheres, without their signs, to 0.36. The state that counts as parallel spins has a net moment of 0.78 μB per formula unit, though part of that state's own spin density is opposed, so that its absolute value adds up to 1.31. DFT often gives a metal weak moments that the real one lacks, so this one's may not be real."]}, "run_times": {"relaxation_and_ground_state": ["The learned potential PET-MAD, first guess at the structure, which DFT may not use (10 atoms): 13 s on 4 vCPUs (Intel Xeon).", "r²SCAN single point, 7 runs (10 atoms): from 8 s (80 k-points, light settings) to 93 s (80 k-points, spin-polarised, light settings) on 4 vCPUs, summing to 4.6 min.", "r²SCAN single point, 3 runs (20 atoms, 54 k-points, spin-polarised, light settings): 16 to 25 s each on 16 vCPUs (AMD EPYC), summing to 58 s.", "r²SCAN relaxation, 3 runs (10 atoms): from 13 s (252 k-points, 4 steps) to 34 s (108 k-points, spin-polarised, 6 steps) on 16 vCPUs (AMD EPYC), summing to 80 s.", "r²SCAN single point, 18 runs (spin-polarised): from 29 s (10 atoms, 54 k-points, light settings) to 14 min (20 atoms, 128 k-points) on 4 vCPUs (Intel Xeon), summing to 54 min.", "r²SCAN relaxation (20 atoms, 128 k-points, spin-polarised, 4 steps): 2.6 min on 16 vCPUs (Intel Xeon).", "r²SCAN single point with band energies (20 atoms, 128 k-points, bands at 42 k-points, spin-polarised): 5.4 min on 4 vCPUs (Intel Xeon).", "Together these used 5.6 vCPU-hours."]}}